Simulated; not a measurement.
{"formula": "Au8In", "space_group": "I4/mmm", "property": "orbital make-up of the electronic states", "method": {"name": "r²SCAN, with Löwdin's projections of the states", "program": "our DFT code", "known_error": "In our tests on 61 crystals, our DFT code and VASP agreed within 0.05 eV on a centre and 1 point on a share nine times in ten, but another choice of orbitals often changes a share by 10 to 60% of itself, and typically moves a centre by 0.1 eV, or by 0.3 for an early metal's d and 0.7 for a metal's p."}, "notes": ["Our DFT code projects the states on free atoms' orbitals, made orthogonal by Löwdin's method, and our own script averages over energy, so counts and shares are approximate.", "A shell's centre is the mean energy of the middle 80% of its filled states, over all its element's atoms, and its marks are the means around their 10% and 90% points. Its count includes its share of the bonds, so a formally empty shell has one too.", "Energies are from the Fermi level, and states are counted down to −12 eV, or −17 for In 5s and In 5p. A shell may have gaps between its marks, so its centre is a mean and needn't be a level. Weight in a distant band can pull a mark far out, and the centre too.", "Densities of states are of both spins, and are converged to about 5%, except beside narrow peaks and in dips. Those at the Fermi level are averaged over about 0.1 eV, so beside a steep edge they take in its tail.", "These states are calculated without spin–orbit coupling, which would split Au 5d and In 5p."], "caution": "Some of these results are doubtful; see the notes after them.", "structure": {"cell": {"a": 8.738, "c": 4.22}, "sites": [["Au", "8h", 0.3334, 0.3334, 0], ["Au", "8i", 0.3335, 0, 0], ["In", "2a", 0, 0, 0]], "relaxed_in": "r²SCAN", "starting_structure": "a calculated one from the Alexandria database"}, "values": {"filled_shells": {"Au 5d": {"electrons_per_atom": 9.7, "centre_eV": -4.49, "lower_mark_eV": -6.4, "upper_mark_eV": -2.6}, "In 5s": {"electrons_per_atom": 1.3, "centre_eV": -6.36, "lower_mark_eV": -9.3, "upper_mark_eV": -1.0}, "In 5p": {"electrons_per_atom": 2.4, "centre_eV": -4.46, "lower_mark_eV": -7.7, "upper_mark_eV": -0.5}}, "states_at_the_fermi_level_per_eV_per_atom": 0.28, "mean_states_per_eV_per_atom_in_ranges_from_the_fermi_level": {"−1.5 to 0 eV": 0.29, "−0.3 to 0 eV": 0.29, "0 to 0.3 eV": 0.28, "0 to 1.5 eV": 0.28}, "shares_at_the_fermi_level_percent": {"Au 5d": 28, "In 5p": 18, "In 5s": 5, "the rest": 49}, "states_at_the_fermi_level_per_eV_per_atom_of_its_element": {"Au 5d": 0.09, "In 5s": 0.12, "In 5p": 0.45}}, "ground_state": {"method": "r²SCAN", "program": "our DFT code", "energy_above_hull_meV_per_atom": 3, "magnetic_order": "none"}, "notes_on_the_results": {"notes": ["Within 1.5 eV of the Fermi level the density of states, per eV and atom and averaged over about 0.1 eV, is highest (0.32) at the lower end of that range. Within 1.5 eV of the Fermi level it is lowest (0.24) at −0.90 eV.", "The rest of the states lies in shells that aren't named, such as most elements' outer s, or in no orbital, as between the atoms. At the Fermi level it is so large that the named shells are a poor description. Most metals' empty p shells aren't projected on, so their neighbours' counts and shares take in part of that weight.", "The remaining notes are on the crystal's structure and ground state.", "The crystal's relaxation began in space group C2/m with 9 atoms in the primitive cell, and ended within 0.03 Å of the higher symmetry of space group I4/mmm."]}, "run_times": {"this_property": ["Our DFT code, r²SCAN single point with density of states (9 atoms, 324 k-points, 2,057-point k-mesh for the density of states): 41 s on 16 vCPUs (AMD EPYC)."]}}